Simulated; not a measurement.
{"film": "amorphous In–Ga oxide (In:Ga = 3:1)", "defect": "one F in place of an O", "series": "F atoms in place of O in amorphous In–Ga oxide (In:Ga = 3:1), from site to site", "method": "Plane-wave PAW DFT in our DFT code, at the one k-point (¼, ¼, ¼) and at the film's own fixed lattice. r²SCAN found the structures, with the middle of a smooth cutoff at 330 eV in the searches and then at 540 eV. HSE06, DD-PBE0 and HISS are single points at those structures, at 510 eV. DD-PBE0 has 1/ε∞ = 0.255 of exact exchange, by the film's calculated ε∞, and HISS is a double range-separated hybrid. An even number of electrons was relaxed without spin, and then tested for a lower magnetic state in r²SCAN, but not in the hybrids. \"HSE06, relaxed\" is no single point, but has each structure converged again in HSE06. At each charge DFT relaxed starting structures about the site. Where a first round of those gave a form of the wanted sort, with an even number of electrons, a learned potential proposed more. The lowest form of that sort was taken, which needn't be the lowest in the cell. Where hops were searched, it then settled, step by step, into any lower minimum that it reaches with its charge kept, either over less than 0.2 eV or, if that minimum is no hop away, by a way no higher than its lowest hop. The film wasn't annealed about it. At +1 it's the ion F⁻ at the chosen O's site, or within 2.5 Å of it. At −1, r²SCAN searched for a form that traps two further electrons on metals, of which one lies within 4.2 Å of that site or of the ion. Where there is none, or the level (+1/−1) lies over the conduction edge, it's a shallow donor as far as this search shows, and any such trap is at most metastable. Its starts had the ion at or beside its site, so that form and level are for an ion that has had no time to diffuse away. Parting into a neutral vacancy and a distant ion is often lower, and is estimated apart, where both were calculated. That adds the vacancy's formation energy to that of the added ion that is its cell's lowest in r²SCAN, with no interaction or barrier. Charge 0 wasn't searched, since all three traps of one electron that we tested gave it to the band in a larger cell. A formation energy has the Fermi level at the same method's conduction edge, counts F from ½F₂ and O from ½O₂ at rest, and has Kumagai and Oba's correction for a charge's images. A level (q/q′) is the Fermi level at which those charges' lowest forms tie. Unless they say otherwise, levels are counted from the same method's conduction edge in the perfect cell, with its atoms at rest, so a positive one is in the band. The valence edge is that cell's highest filled level, and a level under it means that the holes would rather be in the band. Two charges' forms may lie at different places, and what is calculated from both then includes the energy of that move. The edges are from a 2×2×2 mesh through Γ. Electrons that spread over more than a quarter of the atoms are the band's, and give no value. Atoms' charges and spins, lengths and harmonic wavenumbers are r²SCAN's, the last with all but the defect's own atoms held. A free energy adds the ideal gases, those atoms' modes and an O₂'s spin states, less the chosen O's three modes for each O of the film that those atoms include or replace, and no other change in the film's vibrations or edges. To see whether the glass itself had relaxed, each of r²SCAN's forms was undone and relaxed, which can miss a gain. A form one hop away wasn't, and may include one. It's the end of a hop that was recorded, and others may end lower. In, Ga and Zn count as bonded to O, F or N within 2.65, 2.35 and 2.5 Å, and to Cl within 0.35 more. Two anions are bonded within 2.1 Å, or 2.3 with Cl. A metal's count of O leaves out an added O₂. Its bond to O is broken or made if it passes that length by 0.15 Å on both sides. Coordinates are in Å from the middle of the defect's anions, or from the O that has most of a lone hole, as are a form's distances to the chosen site and to other forms. The film's change leaves out any atom that is added or taken out, with its bonds.", "film's_making": "The film is modelled by 8 cubic, periodic and stoichiometric cells of 180 atoms, with no surface and no hydrogen of their own. A learned potential cooled each from a melt, at 10 K/ps from 1,900 to 700 K, at no pressure. r²SCAN relaxed the cells to zero pressure, though a cube keeps a shear stress of about 1 GPa, and aged them: it put a vacancy (neutral, and +2) or a proton at each O, or a hydride beside each metal atom, relaxed, undid that and relaxed again, and kept any form that was over 0.04 eV lower with no O–O or metal–metal bond. A wider search can still find lower ones. A sputtered or ALD film isn't made so, and its structure may differ.", "known_errors": "At 30 sites of ten such defects in three compositions, r²SCAN's search was repeated with up to twice the starts and other random shakes. Of their 55 forms, 51 kept their energy within 0.05 eV. The other four differed by 0.3 to 0.5 eV (20 to 35% of r²SCAN's mean gap), two each way, so a search can miss a lower form. The two that fell were among the five traps beside F or Cl, so the level (+1/−1) may well be too high, there by 0.15 eV. In cells four times as large, relaxed again in r²SCAN at the lower cutoff and with no new search, 55 formation energies moved by 0.13 eV, and 39 levels by 0.12 (root mean squares; both about 9% of that gap). Those of charged added O, of two holes and of two trapped electrons moved by up to 0.5. At the same structures, 16 r²SCAN levels differed in VASP by 0.04 eV, and 47 formation energies by 0.08 (root mean squares; 3 and 6% of that gap). From each method's conduction edge, 27 two-electron levels of added O, and of N, F or Cl in an O's place, lay on average 0.60 eV higher in r²SCAN than in the RPA with G₀W₀'s edge, and 0.42 higher in HSE06 (20 and 14% of G₀W₀'s gap). DD-PBE0's and HISS's differed from the RPA's by 2 and 4% of it (root mean squares).", "lab_check": "No energy or level of this defect in an amorphous film was compared with a measurement, so those and their trends with composition are unchecked. In crystals, the enthalpies of making ZnF₂ and GaF₃ from their metals' oxides and F₂, with O₂ given off, were compared with measured ones, at 298 K and with r²SCAN's harmonic modes. HSE06's were 2.5% off (0.05 eV for each F; a root mean square), within our bar of 0.2 eV, r²SCAN's and DD-PBE0's 3%, and HISS's 6%. In crystalline In₂O₃ and ZnO, r²SCAN's search found no form that traps further electrons. That agrees with measured films of In₂O₃ and (Mg,Zn)O, in which F is a shallow donor, though most of their F gives no carrier. HSE06's gap of amorphous InGaZnO₄ is 21% under measured ones, and DD-PBE0's and HISS's are 8 to 9% over.", "cell": {"atoms": "In54 Ga18 O108", "side_Å": 13.27, "film's_density_g/cm³": 6.51}, "site": "cell 1, site 148 (InGa2), an O that was chosen at random, apart from its cell's others", "that_O_in_the_perfect_film": {"its_metals_(and_how_many_O_each_has)": "Ga at 1.93 Å (5 O), Ga at 1.93 Å (5 O), In at 2.13 Å (5 O)", "Bader_charge_e": -1.32, "electron's_potential_energy_over_the_mean_at_O_eV": 0.23, "atoms_within_3.5_Å_of_it_xyz": "O 0.00 0.00 0.00; Ga 1.82 -0.05 0.63; Ga -0.30 -0.12 -1.90; In -0.70 1.15 1.66; O 1.47 1.33 1.90; O 2.05 -1.88 0.05; O 0.38 1.54 -2.47; O -1.37 -1.76 -1.98; O 2.85 0.87 -0.62; O -2.27 2.11 0.57; O 1.07 -1.12 -2.75; O -2.23 0.64 -2.33; O 0.50 -1.89 2.68; In -3.10 -0.99 -1.06; O -3.31 -0.32 0.91; Ga 1.99 2.20 -1.80; In 0.53 -3.30 1.01"}, "cell's_gap_eV": {"r²SCAN": 1.26, "HSE06": 2.26, "DD-PBE0": 3.0, "HISS": 3.22, "HSE06, relaxed": 2.33}, "calculated_static_permittivity_in_the_correction": 15.0, "charges": [{"charge": "+1", "starting_structures": "26", "it_is": "a fluoride ion", "its_anions": [{"atom": "F", "its_metals_(and_how_many_O_each_has)": "Ga at 2.10 Å (4 O), In at 2.23 Å (4 O), In at 2.60 Å (5 O)", "Bader_charge_e": -0.8}], "from_the_chosen_site_Å": 0.87, "film's_change": {"furthest_move": "O by 1.53 Å", "move_over_0.5_Å": "2 O", "bonds_broken": "1 In–O", "bonds_made": "1 In–O and 2 Ga–O"}, "atoms_within_3.5_Å_xyz": "F 0.00 0.00 0.00; Ga 0.42 0.19 -2.04; In -0.01 1.58 1.58; O 1.65 1.44 -1.30; In -2.29 -0.64 -1.04; O -0.68 -1.42 -2.14; Ga 2.73 0.64 0.17; O -2.68 0.14 0.85; O -1.24 1.11 -2.45; O 2.71 -1.21 -0.21; O -1.55 2.52 0.49; O -0.89 -2.90 0.30; O 2.09 1.78 1.50; O 1.21 -1.41 2.52; In 1.20 -2.77 0.84; O -0.97 0.68 3.17", "its_own_atoms'_wavenumbers_cm⁻¹": [298, 280, 186], "formation_energy_eV": {"r²SCAN": -1.62, "HSE06": -1.39, "DD-PBE0": -1.07, "HISS": -0.94, "HSE06, relaxed": -1.31}, "of_which_the_images'_correction_in_r²SCAN_eV": 0.08, "to_add_for_a_free_energy_eV": {"against": "1 bar of F₂ and 0.2 bar of O₂", "100 °C": -0.07}}, {"charge": "−1", "starting_structures": "45, of which 42 shared their charge with a band, or had no bond to hold it", "it_is": "a fluoride ion, with two electrons trapped near it", "its_anions": [{"atom": "F", "its_metals_(and_how_many_O_each_has)": "Ga at 1.98 Å (2 O), Ga at 2.21 Å (4 O), In at 2.24 Å (4 O)", "Bader_charge_e": -0.8}], "trapped_electrons": {"of_the_highest_filled_level": "Ga with 2 O has 22% (and gains 0.66 e), In with 4 O has 12% (and gains 0.37 e)", "closest_of_those_metals": "Ga–In at 2.65 Å, against 4.39 in the perfect film"}, "from_the_chosen_site_Å": 0.22, "film's_change": {"furthest_move": "Ga by 1.73 Å", "move_over_0.5_Å": "1 Ga, 1 In and 3 O", "bonds_broken": "4 In–O and 2 Ga–O", "bonds_made": "4 In–O"}, "atoms_within_3.5_Å_xyz": "F 0.00 0.00 0.00; Ga -0.14 -1.71 -0.99; Ga 2.09 -0.04 0.72; In -0.77 1.10 1.80; O 1.33 1.27 1.83; O 2.36 -1.68 -0.18; O 0.30 1.51 -2.45; O -2.30 1.94 0.59; O 0.85 -1.48 -2.54; O 3.02 1.05 -0.48; O -1.69 -2.09 -1.93; O 0.33 -1.99 2.67; Ga 1.90 2.23 -1.81", "its_own_atoms'_wavenumbers_cm⁻¹": [367, 202, 175], "trapped_electrons'_Kohn–Sham_level_from_the_conduction_edge_eV": {"r²SCAN": 0.13, "HSE06": -0.27, "DD-PBE0": -0.93, "HISS": -0.66, "HSE06, relaxed": -0.6}, "formation_energy_eV": {"r²SCAN": 2.57, "HSE06": 2.45, "DD-PBE0": 2.15, "HISS": 2.32, "HSE06, relaxed": 2.34}, "of_which_the_images'_correction_in_r²SCAN_eV": 0.06, "to_add_for_a_free_energy_eV": {"against": "1 bar of F₂ and 0.2 bar of O₂", "100 °C": -0.08}}], "between_the_charges'_forms_in_r²SCAN_Å": {"+1 and −1": 1.1}, "levels_from_the_conduction_edge_eV": {"(+1/−1)": {"r²SCAN": 2.09, "HSE06": 1.92, "DD-PBE0": 1.61, "HISS": 1.63, "HSE06, relaxed": 1.83}}, "stablest_of_these_charges_at_the_conduction_edge,_before_any_hop": {"r²SCAN": "+1", "HSE06": "+1", "DD-PBE0": "+1", "HISS": "+1", "HSE06, relaxed": "+1"}, "those_methods_agree_on_it": true, "formation_energy_of_this_site's_bare_vacancy,_before_any_settling_elsewhere,_by_charge_eV": {"+2": {"r²SCAN": 2.05, "HSE06": 2.0, "DD-PBE0": 2.65, "HISS": 2.89, "HSE06, relaxed": 2.11}, "0": {"r²SCAN": 3.27, "HSE06": 3.1, "DD-PBE0": 3.12, "HISS": 3.57, "HSE06, relaxed": 3.09}}, "energy_of_filling_it_from_½F₂,_with_electrons_at_the_conduction_edge_eV": {"from charge 0 to +1": {"r²SCAN": -4.88, "HSE06": -4.48, "DD-PBE0": -4.19, "HISS": -4.52, "HSE06, relaxed": -4.4}, "from charge +2 to +1": {"r²SCAN": -3.67, "HSE06": -3.38, "DD-PBE0": -3.72, "HISS": -3.84, "HSE06, relaxed": -3.42}}, "if_it_parts_into_that_vacancy_and_a_distant_ion": {"added_ions_compared_in_this_cell": 2, "formation_energy_of_the_lowest_at_−1_eV": {"r²SCAN": -2.88, "HSE06": -2.88, "DD-PBE0": -3.23, "HISS": -3.71, "HSE06, relaxed": -2.89}, "its_sum_with_the_neutral_vacancy's_eV": {"r²SCAN": 0.39, "HSE06": 0.21, "DD-PBE0": -0.12, "HISS": -0.14, "HSE06, relaxed": 0.2}, "that_sum_over_the_searched_form_at_−1_eV": {"r²SCAN": -2.18, "HSE06": -2.23, "DD-PBE0": -2.26, "HISS": -2.46, "HSE06, relaxed": -2.14}, "level_(+1/−1)_with_that_sum,_from_the_conduction_edge_eV": {"r²SCAN": 1.0, "HSE06": 0.8, "DD-PBE0": 0.48, "HISS": 0.4, "HSE06, relaxed": 0.76}}, "notes": ["At charge +1, this is the form into which it settled while its hops were searched, 0.04 eV under the first search's lowest in r²SCAN. ", "At charge −1, in r²SCAN and HSE06, the highest filled level lies over the conduction edge or within 0.3 eV of it, so in a larger cell the band may take its electrons.", "In r²SCAN, HSE06, DD-PBE0, HISS and relaxed HSE06 it's a shallow donor here, unless the ion can leave its site behind, and this form at −1 is at most metastable."], "note_on_the_runs": "A run of rough relaxations has up to four, with the time of all and the steps of the longest.", "run_times": ["rough r²SCAN relaxations of a search, in our DFT code, 36 runs (180 atoms): 129 to 3,061 s each on 4 vCPUs (AMD EPYC, Intel Xeon).", "relaxations with a learned potential, and not DFT (180 atoms): 7 s on one shared H100.", "r²SCAN relaxation and single point, in our DFT code, 4 runs (180 atoms): 217 to 731 s each on 8 vCPUs (AMD EPYC, Intel Xeon).", "single points in HSE06, DD-PBE0, HISS, with the search for lower states, in our DFT code, 3 runs (180 atoms): 41 to 52 s each on one H100.", "HSE06 relaxation and single point, in our DFT code, 3 runs (180 atoms): 25 to 46 s each on one H100.", "r²SCAN force constants by finite differences, in our DFT code, 4 runs (180 atoms): 221 to 472 s each on 8 vCPUs (AMD EPYC, Intel Xeon).", "the molecule F₂ in each method, with its modes, in our DFT code (2 atoms): 210 s on 8 vCPUs (AMD EPYC 9755).", "the molecule O₂ in each method, in our DFT code (2 atoms): 43 s on one H200.", "rough r²SCAN relaxations of a search, in our DFT code (180 atoms): 10 s on one H200.", "r²SCAN relaxation and single point, in our DFT code (180 atoms): 19 s on one H200.", "single points in HSE06, DD-PBE0, HISS, with the search for lower states, in our DFT code (180 atoms): 48 s on one H200.", "HSE06 relaxation and single point, in our DFT code (180 atoms): 31 s on one H200.", "single points in r²SCAN, HSE06, DD-PBE0, HISS, with the search for lower states, in our DFT code (180 atoms): 139 s on one H200.", "single points in HSE06, with the search for lower states, in our DFT code (180 atoms): 42 s on one H200."]}